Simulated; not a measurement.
{"formula": "LaYPt4Ge4", "space_group": "P4mm", "property": "electric field gradients and quadrupole couplings", "method": {"name": "r²SCAN", "program": "our DFT code", "known_error": "In our tests on 74 crystals, 83 quadrupole couplings of various elements lay typically 10% from the measured ones, and within 25% four times in five, though small ones can be far off."}, "notes": ["The gradients are for atoms at rest. Vzz is the tensor's principal value of largest size. A coupling is the size of eQVzz/h, for the isotope's tabulated quadrupole moment Q (Stone, IAEA, INDC(NDS)-0833, 2021). A site's number counts its element's sites in the structure's order. The gradients are calculated with harder PAW data than usual, which can change the gradients at elements other than Pt by about a tenth.", "Spin–orbit coupling is left out, which can move the gradients at and beside Pt. In our tests it moved some heavy elements' by next to nothing, and Bi's in Bi₂Se₃ by over half."], "caution": "Some of these results are doubtful; see the notes after them.", "structure": {"cell": {"a": 4.368, "c": 9.935}, "sites": [["La", "1a", 0, 0, 0], ["Y", "1b", 0.5, 0.5, 0.4933], ["Pt", "1a", 0, 0, 0.3701], ["Pt", "1b", 0.5, 0.5, 0.1249], ["Pt", "2c", 0.5, 0, 0.7407], ["Ge", "1a", 0, 0, 0.6139], ["Ge", "1b", 0.5, 0.5, 0.873], ["Ge", "2c", 0.5, 0, 0.2494]], "relaxed_in": "r²SCAN", "starting_structure": "a guess, made by putting other elements into another crystal's structure, and relaxing or resizing it with learned potentials"}, "values": {"sites": {"La": {"Vzz_1e21_V_per_m2": 3.01, "asymmetry": 0.0, "isotope": "139La", "quadrupole_coupling_size_MHz": 15.0, "highest_NQR_line_MHz": 3.21}, "Y": {"Vzz_1e21_V_per_m2": 0.76, "asymmetry": 0.0}, "Ge1": {"Vzz_1e21_V_per_m2": -2.42, "asymmetry": 0.0, "isotope": "73Ge", "quadrupole_coupling_size_MHz": 11.5, "highest_NQR_line_MHz": 1.91}, "Ge2": {"Vzz_1e21_V_per_m2": 0.3, "asymmetry": 0.0, "isotope": "73Ge", "quadrupole_coupling_size_MHz": 1.42, "highest_NQR_line_MHz": 0.237}, "Ge3": {"Vzz_1e21_V_per_m2": -6.64, "asymmetry": 0.27, "isotope": "73Ge", "quadrupole_coupling_size_MHz": 31.5, "highest_NQR_line_MHz": 5.21}}}, "ground_state": {"method": "r²SCAN", "program": "our DFT code", "energy_above_hull_meV_per_atom": 16, "magnetic_order": "none"}, "notes_on_the_results": {"notes": ["At Pt1, a coarser mesh of k-points changes the gradient by 11%.", "At Pt2, a coarser mesh of k-points changes the gradient by 14%.", "At Pt3, a coarser mesh of k-points changes the gradient by 14%.", "By Löwdin's projections, Pt1's d orbitals hold 8.94 electrons, and dxy + dx²−y² − (dxz + dyz)/2 − dz² is −0.06, with z along the axis of Vzz; Pt2's d orbitals hold 8.93 electrons, and dxy + dx²−y² − (dxz + dyz)/2 − dz² is −0.07, with z along the axis of Vzz; Pt3's d orbitals hold 9.02 electrons, and dxy + dx²−y² − (dxz + dyz)/2 − dz² is −0.01, with z along the axis of Vzz. These counts move charge from anions to cations, so they compare only between sites with like neighbours, and to about 0.03 electron. A positive imbalance makes Vzz more positive, but uneven p orbitals, which aren't counted, often outweigh it.", "The gradient at Pt1, Pt2 and Pt3 is what is left of large parts that cancel. In our repeats of gradients over 0.3 × 10²¹ V/m² that passed our other checks, our DFT code's and VASP's sizes differed by over a quarter at 3 of 36 sites of Pd and 12 of 55 of Pt.", "At La, Y, Ge1, Ge2 and Ge3, a coarser mesh of k-points may change the gradient by up to a quarter, or by 0.04 × 10²¹ V/m² where it is small.", "Where the asymmetry is near 1, Vzz's sign and axis say little."]}, "run_times": {"this_property": ["Our DFT code, r²SCAN single point with electric field gradients (10 atoms, 2,028 k-points, 800 eV cutoff): 89 s on 16 vCPUs (AMD EPYC).", "Our DFT code, r²SCAN single point with electric field gradients (10 atoms, 968 k-points, 800 eV cutoff): 2.5 min on 4 vCPUs (AMD EPYC).", "Our DFT code, r²SCAN single point (10 atoms, 486 k-points): 49 s on 4 vCPUs (AMD EPYC).", "Together these used 37 vCPU-minutes."]}}